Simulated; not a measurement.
{"formula": "Nb2FeAl3", "space_group": "P6_3/mmc", "property": "relaxed structure and formation energy", "method": {"name": "r²SCAN", "program": "dft", "known_error": "On magnetic metals in our tests, it missed measured formation enthalpies by 0.08 eV per atom and volumes by 2% on average. Its competing phases and elements may have used any of our builds. Put on one zero, their energies agreed within 0.13 meV per atom in nine of ten, but about one magnetic run in fifty ended in another state."}, "notes": ["A learned potential took the relaxation's first steps, and DFT finished it. No distortion of lower symmetry was looked for, except any that an order of spins or orbitals brings, so the crystal may be unstable against one.", "The hull is built from a list of measured and predicted phases of these elements, in the same method. Most of those were relaxed by a learned potential and then loosely by DFT, which in a few left the potential's cell as it was.", "In our tests the cohesive energies of 22 transition metals missed by 0.4 eV per atom on average, and a compound carries its elements' errors in proportion.", "The states at the Fermi level are averaged over about 0.1 eV.", "The formation energy is relative to bcc Nb, ferromagnetic bcc Fe and fcc Al.", "Our list of phases has no other structure of this formula, so none was compared.", "r²SCAN puts the magnetic metals Cr, Fe and Co too low in energy beside many of their compounds, so one that has been made can seem unstable, most of all where that element is among its competing phases. In our tests, the formation energies of CoSb, Co₂P, Zr₂Co, HfCo₂, FeGe, FeSi and Cr₃Si lay about 0.1 to 0.2 eV per atom above measured ones, but those of Pt's alloys with Cr or Fe (CrPt₃, FePt, FePt₃ and Fe₃Pt) lay about as far below.", "r²SCAN can give a metal moments that are too large, or that the real one lacks, and can choose the wrong order."], "structure": {"cell": {"a": 5.098, "c": 8.051}, "sites": [["Nb", "4f", "1/3", "2/3", 0.0665], ["Fe", "2a", 0, 0, 0], ["Al", "6h", 0.8325, 0.665, 0.25]], "relaxed_in": "r²SCAN", "before_relaxation": {"source": "a calculated one from the Alexandria database", "space_group": "P6_3/mmc", "cell": {"a": 5.123, "c": 7.967}, "sites": [["Nb", "4f", "1/3", "2/3", 0.0664], ["Fe", "2a", 0, 0, 0], ["Al", "6h", 0.833, 0.666, 0.25]]}}, "values": {"formation_energy_eV_per_atom": -0.408, "energy_above_hull_meV_per_atom": 0, "cohesive_energy_eV_per_atom": 5.13, "band_gap_eV": 0.0, "states_at_fermi_level_per_eV_per_atom": 0.34, "unenhanced_sommerfeld_coefficient_mJ_per_K2_per_mol_of_atoms": 0.8, "density_g_per_cm3": 5.91, "volume_Å3_per_atom": 15.1, "magnetic_order": "antiferromagnetic", "kind_of_order_is_decided_in_this_method": true, "net_moment_μB_per_formula_unit": 0.0, "dimensions_of_bonding": 3, "is_polar": false, "nearest_neighbours_Å": {"Fe–Al": 2.5, "Nb–Al": 2.94}, "neighbours": {"Nb": "9 Al (3 at 2.94 and 6 at 2.95 Å), 4 Nb (1 at 2.96 and 3 at 3.13 Å) and 3 Fe at 2.99 Å", "Fe": "6 Al at 2.50 Å and 6 Nb at 2.99 Å [icosahedron]", "Al": "2 Fe at 2.50 Å, 4 Al (2 at 2.54 and 2 at 2.56 Å) and 6 Nb (2 at 2.94 and 4 at 2.95 Å) [icosahedron]"}, "lowest_mixture_of_other_formulas": [{"formula": "NbFeAl", "space_group": "Amm2", "share_of_atoms": 0.5, "formation_energy_eV_per_atom": -0.302, "structure_is_from": "the Materials Project"}, {"formula": "NbAl3", "space_group": "I4/mmm", "share_of_atoms": 0.4, "formation_energy_eV_per_atom": -0.481, "structure_is_from": "the Materials Project"}, {"formula": "Nb2Al", "space_group": "P4_2/mnm", "share_of_atoms": 0.1, "formation_energy_eV_per_atom": -0.349, "structure_is_from": "the Materials Project"}], "energy_above_that_mixture_meV_per_atom": -30}, "notes_on_the_results": {"notes": ["The relaxed crystal is itself among the listed phases, one from Alexandria."]}, "run_times": {"relaxation_and_ground_state": ["The learned potential PET-OMat, first guess at the structure, which DFT may not use (12 atoms): 7 s on 4 vCPUs (AMD EPYC).", "r²SCAN single point, 6 runs (12 atoms): from 9 s (320 k-points, light settings) to 25 s (320 k-points, spin-polarised, light settings) on 4 vCPUs (AMD EPYC), summing to 96 s.", "r²SCAN single point, 10 runs (spin-polarised): from 6 s (12 atoms, 320 k-points, light settings) to 35 s (24 atoms, 256 k-points, light settings) on 16 vCPUs (AMD EPYC), summing to 2.8 min.", "r²SCAN relaxation (12 atoms, 320 k-points, spin-polarised, 5 steps): 14 s on 16 vCPUs (AMD EPYC).", "r²SCAN single point (12 atoms, 8×8×8 k-mesh, spin-polarised, light settings): 22 s on 4 vCPUs (AMD EPYC).", "r²SCAN single point (12 atoms, 600 k-points, spin-polarised): 15 s on 16 vCPUs (AMD EPYC).", "r²SCAN relaxation (12 atoms, 320 k-points, spin-polarised, 5 steps): 15 s on 16 vCPUs (AMD EPYC).", "r²SCAN single point with band energies (12 atoms, 600 k-points, bands at 173 k-points, spin-polarised): 16 s on 16 vCPUs (AMD EPYC).", "Together these used 69 vCPU-minutes."]}}